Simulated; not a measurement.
{"formula": "Ag4Sb3Se8", "space_group": "R-3m", "property": "Bader charges", "method": {"name": "r²SCAN+rVV10, with Bader's analysis of the density", "program": "our DFT code", "known_error": "In our tests on over 100 crystals, our DFT code's and VASP's mean charges of an element differed by 0.01 e in the median, and by about 0.3 e at most, in perchlorates, where our DFT code's match a calculation with all the electrons."}, "notes": ["Sites are numbered by element in the order of the structure's list, and are given only where an element's atoms differ by 0.05 e or more.", "A Bader charge is not an oxidation state: in a salt it's usually smaller, and in an alloy it also counts how the atoms share the space.", "Our own script averages the atoms' charges, and gives any maximum of the density on a bond between two like atoms of a non-metal or metalloid to those atoms.", "Electrons between the atoms, as in an electride, count as an atom's unless the density has a maximum there.", "The values leave out spin–orbit coupling."], "structure": {"cell": {"a": 7.935, "c": 20.688}, "sites": [["Ag", "3a", 0, 0, 0], ["Ag", "3b", 0, 0, 0.5], ["Ag", "6c", 0, 0, 0.3671], ["Sb", "9d", 0.5, 0, 0.5], ["Se", "6c", 0, 0, 0.245], ["Se", "18h", 0.1581, 0.8419, 0.0842]], "relaxed_in": "r²SCAN+rVV10", "starting_structure": "a calculated one from the Alexandria database"}, "values": {"mean_charges_e": {"Ag": 0.38, "Sb": 1.09, "Se": -0.6}, "charges_of_unlike_sites_e": {"Ag1": 0.44, "Ag2": 0.36, "Ag3": 0.35}, "mean_basin_volumes_Å3": {"Ag": 20.6, "Sb": 20.7, "Se": 28.9}}, "ground_state": {"method": "r²SCAN+rVV10", "program": "our DFT code", "energy_above_hull_meV_per_atom": 74, "magnetic_order": "none"}, "run_times": {"this_property": ["Our DFT code, r²SCAN+rVV10 single point with Bader charges (15 atoms, 320 k-points): 21 s on 16 vCPUs (Intel Xeon)."]}}